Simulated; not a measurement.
{"formula": "Tl3Bi3TiSe8", "space_group": "R-3m", "property": "Bader charges", "method": {"name": "r²SCAN+rVV10, with Bader's analysis of the density", "program": "our DFT code", "known_error": "In our tests on over 100 crystals, our DFT code's and VASP's mean charges of an element differed by 0.01 e in the median, and by about 0.3 e at most, in perchlorates, where our DFT code's match a calculation with all the electrons."}, "notes": ["A Bader charge is not an oxidation state: in a salt it's usually smaller, and in an alloy it also counts how the atoms share the space.", "Our own script averages the atoms' charges, and gives any maximum of the density on a bond between two like atoms of a non-metal or metalloid to those atoms.", "The values leave out spin–orbit coupling.", "The remaining notes are on the crystal's structure and ground state.", "The ground state's two gaps alone don't show whether spin–orbit coupling has inverted the bands.", "Without spin–orbit coupling, the gap in r²SCAN+rVV10 of a compound of Pb, Bi or Po can be far wider than the real one, as it is in PbTe and Bi₂Te₃.", "With spin–orbit coupling a gap in r²SCAN+rVV10 is usually too narrow, unless the bands are inverted, so it needn't be nearer the real one than the gap without."], "structure": {"cell": {"a": 8.218, "c": 22.937}, "sites": [["Tl", "9d", 0.5, 0, 0.5], ["Bi", "9e", 0.5, 0, 0], ["Ti", "3a", 0, 0, 0], ["Se", "6c", 0, 0, 0.2594], ["Se", "18h", 0.1502, 0.8498, 0.0663]], "relaxed_in": "r²SCAN+rVV10", "starting_structure": "a calculated one from the Alexandria database"}, "values": {"mean_charges_e": {"Tl": 0.58, "Bi": 1.15, "Ti": 1.76, "Se": -0.87}, "mean_basin_volumes_Å3": {"Tl": 30.8, "Bi": 23.8, "Ti": 10.3, "Se": 32.5}}, "ground_state": {"method": "r²SCAN+rVV10", "program": "our DFT code", "energy_above_hull_meV_per_atom": 40, "magnetic_order": "none"}, "notes_on_the_results": {"notes": ["The basins leave out 3% of the cell, where the density is under 0.001 electrons per bohr³."]}, "run_times": {"this_property": ["Our DFT code, r²SCAN+rVV10 single point with Bader charges (15 atoms, 108 k-points): 32 s on 4 vCPUs (AMD EPYC)."]}}